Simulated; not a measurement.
{"subject": "a clean grain boundary", "material": "Mo (bcc)", "boundary": "Σ3 (33-2)/(-1 -1 14)[1-10] asymmetric tilt boundary", "method": "Plane-wave PAW DFT in our DFT code, at 0 K, without vibrations or spin–orbit coupling. The cell is a periodic bicrystal of 119 atoms, with two equivalent boundaries about 13 Å apart. r²SCAN relaxed its atoms (to 0.01 eV/Å, from a shaken start in place of the program's test for saddles) and its third vector, with the other two held at r²SCAN's bulk lattice. The boundary's energy is the bicrystal's excess over the perfect crystal, on the same k-points in the plane. The work of separation is the energy to part one boundary into two faces in the same repeat, so it has no plastic work and no larger reconstruction. The faces are as the cut leaves them, and may keep part of the boundary. r²SCAN relaxed the faces on a coarser mesh, and their energy is on the bicrystal's. The values in PBEsol and RPBE are single points on r²SCAN's structures, scaled evenly to each method's own bulk volume. The bicrystal's mesh has 56 k-points, a Gaussian smearing of 0.15 eV is extrapolated to none, and the smooth cutoff's middle is 450 eV in r²SCAN, 450 eV in PBEsol and 450 eV in RPBE. The search for lower electronic states was on for these energies.", "search": "Potentials only proposed the structures. 1,428 trials, many with annealing, varied the grains' slide and the boundary's number of atoms, in repeats of up to 2 coincidence cells. Most ran on the learned potential NEP89, and the learned potential PET-MAD ranked the best. The first two searches, which were independent, ended on the same energy. r²SCAN relaxed 4 candidates, and this is the lowest that ended soundly, or the simplest within 0.003 J/m² plus 0.7% of it. The cut is the weakest that the potential found among 105 flat and wavy ones, with the two weakest compared in r²SCAN.", "lab_check": "This sort missed its lab check, of clean boundaries in metals. The median of three of our higher-energy boundaries stood for a polycrystal. The energies were measured hot, and ours are at 0 K. Works of separation are unchecked.", "our_tests": "These are of samples from all our crystals. Of 62 boundaries searched again, about three times as long and from other seeds, 4 fell by 3 to 5% in energy and no other by over 1%. In 30, grains 1.7 times as thick changed the energy by 1.3% on average (at most 6.5%), and the excess volume by 0.03 Å (10% of its mean). Relaxing 13 again, with no symmetry and the program's own tolerances and test for saddles, left 12 within 0.5%, while one grain of the other transformed. On six, VASP's r²SCAN was within 3% of our DFT code's in the work of separation, and in the energy within 4%, or 0.003 J/m² for a twin of 0.02.", "geometry": {"disorientation_deg": 60.0, "lower_grain's_directions": {"x": "[1-10]", "y": "[-1-1-3]"}, "r²SCAN_lattice_constants_A": [3.151, 3.151, 3.151], "in_series": ["the misorientation of the (111) twin, on other planes through [1-10], at 60.5° (the plane's inclination to (111))"]}, "boundary_energy_J_m2": {"r²SCAN": 1.291, "PBEsol": 1.237, "RPBE": 1.137}, "work_of_separation_J_m2": {"r²SCAN": 5.41, "PBEsol": 5.72, "RPBE": 4.71}, "agreement": "The methods agree on the sign of the boundary's energy, and span 12% of r²SCAN's value. The methods agree on the sign of the work of separation, and span 19% of r²SCAN's value.", "r²SCAN_form": {"about": "A bond joins atoms within 3.8 Å. An atom is disturbed if its nearest shells, of twelve or more atoms, lie, as a root mean square, over a tenth of the shortest bond from their places in either grain. A hole's radius is the distance from its middle to the nearest nucleus. Counts are for one boundary.", "excess_volume_A3_per_A2": 0.14, "repeat_in_coincidence_cells": 1, "repeat's_area_A2": 69.8, "the_boundary's_plane_is": "no mirror or glide plane", "disturbed_atoms_per_nm2": 28.6, "net_bonds_missing_per_nm2": 11.5, "bonds_cut_in_separation_per_nm2": 54.4, "shortest_distances_A": {"bicrystal": {"Mo–Mo": 2.47}, "bulk": {"Mo–Mo": 2.73}}, "roomiest_hole's_radius_A": {"bicrystal": 2.1, "bulk": 1.76}}, "r²SCAN_sites": {"about": "The 12 most disturbed of the boundary's unlike sites, and then the bulk's.", "columns": ["element", "height_over_the_boundary_A", "in_each_repeat", "bonds", "shortest_bond_A", "mean_bond_A", "voronoi_volume_A3", "bader_charge_e"], "rows": [["Mo", 0.18, 1, 12, 2.47, 2.83, 15.3, -0.14], ["Mo", -0.5, 1, 12, 2.49, 2.83, 15.2, -0.14], ["Mo", 0.83, 1, 14, 2.49, 2.92, 15.3, -0.01], ["Mo", 0.4, 1, 14, 2.7, 2.93, 16.2, 0.02], ["Mo", 1.51, 1, 13, 2.47, 2.86, 15.2, -0.07], ["Mo", -0.31, 1, 14, 2.71, 2.91, 16.0, 0.04], ["Mo", -1.01, 1, 14, 2.72, 2.92, 15.9, 0.01], ["Mo", -1.06, 1, 12, 2.5, 2.84, 15.6, -0.12], ["Mo", 1.1, 1, 14, 2.73, 2.98, 17.5, 0.05], ["Mo", -1.69, 1, 12, 2.52, 2.85, 15.7, -0.12], ["Mo", 1.77, 1, 14, 2.72, 2.98, 17.4, 0.06], ["Mo", 2.14, 1, 13, 2.59, 2.87, 15.4, -0.07], ["Mo", "bulk", null, 14, 2.73, 2.91, 15.6, 0.0]]}, "r²SCAN_other_forms": [{"repeat_in_coincidence_cells": 1, "boundary_energy_J_m2": 1.316, "excess_volume_A3_per_A2": 0.14}, {"repeat_in_coincidence_cells": 1, "boundary_energy_J_m2": 1.395, "excess_volume_A3_per_A2": 0.14}], "r²SCAN_structure": {"about": "The relaxed bicrystal, in Cartesian Å. One boundary lies at z = 13.46, and the other at about 1.", "cell": [[4.456, 0.0, 0.0], [0.0, 15.675, 0.0], [-2.228, -3.015, 26.92]], "atoms": ["Mo 2.23 11.98 0.29", "Mo 2.23 1.16 0.52", "Mo 0.00 2.90 1.01", "Mo 0.00 13.32 1.02", "Mo 0.00 7.87 1.19", "Mo 2.23 4.29 1.67", "Mo 2.23 9.54 1.70", "Mo 2.23 14.66 1.75", "Mo 0.00 10.95 2.37", "Mo 0.00 0.47 2.37", "Mo 0.00 5.65 2.39", "Mo 2.23 7.12 3.04", "Mo 2.23 12.35 3.05", "Mo 2.23 1.92 3.06", "Mo 0.00 3.32 3.71", "Mo 0.00 13.77 3.71", "Mo 0.00 8.55 3.75", "Mo 2.23 4.75 4.37", "Mo 2.23 9.97 4.39", "Mo 2.23 -0.48 4.41", "Mo 0.00 0.95 5.06", "Mo 0.00 11.41 5.06", "Mo 0.00 6.17 5.06", "Mo 2.23 2.38 5.72", "Mo 2.23 12.82 5.73", "Mo 2.23 7.60 5.73", "Mo 0.00 3.80 6.40", "Mo 0.00 14.24 6.40", "Mo 0.00 9.02 6.41", "Mo 2.23 5.23 7.07", "Mo 2.23 0.00 7.08", "Mo 2.23 10.45 7.08", "Mo 0.00 6.65 7.75", "Mo 0.00 11.88 7.75", "Mo 0.00 1.43 7.75", "Mo 2.23 8.08 8.42", "Mo 2.23 2.85 8.42", "Mo 2.23 13.30 8.43", "Mo 0.00 9.50 9.09", "Mo 0.00 4.27 9.09", "Mo 0.00 -0.95 9.09", "Mo 2.23 0.48 9.74", "Mo 2.23 5.70 9.77", "Mo 2.23 10.92 9.78", "Mo 0.00 7.12 10.40", "Mo 0.00 1.90 10.44", "Mo 0.00 12.35 10.45", "Mo 2.23 13.76 11.09", "Mo 2.23 3.32 11.10", "Mo 2.23 8.56 11.11", "Mo 0.00 10.03 11.77", "Mo 0.00 -0.47 11.78", "Mo 0.00 4.73 11.78", "Mo 2.23 1.01 12.40", "Mo 2.23 6.13 12.45", "Mo 2.23 11.38 12.49", "Mo 0.00 7.81 12.96", "Mo 0.00 2.35 13.13", "Mo 0.00 12.77 13.15", "Mo 2.23 -1.16 13.64", "Mo 2.23 3.70 13.86", "Mo 0.00 5.71 14.29", "Mo 2.23 8.07 14.41", "Mo 0.00 10.31 14.56", "Mo 2.23 12.43 14.97", "Mo 0.00 -0.94 15.09", "Mo 2.23 1.30 15.23", "Mo 0.00 3.48 15.60", "Mo 2.23 5.71 15.76", "Mo 0.00 7.91 15.94", "Mo 2.23 10.11 16.12", "Mo 0.00 12.34 16.39", "Mo 2.23 -1.10 16.62", "Mo 0.00 1.11 16.77", "Mo 2.23 3.31 17.06", "Mo 0.00 5.54 17.34", "Mo 2.23 7.76 17.51", "Mo 0.00 9.96 17.74", "Mo 2.23 12.18 17.99", "Mo 0.00 -1.27 18.18", "Mo 2.23 0.94 18.40", "Mo 0.00 3.15 18.65", "Mo 2.23 5.37 18.87", "Mo 0.00 7.60 19.08", "Mo 2.23 9.81 19.28", "Mo 0.00 12.03 19.52", "Mo 2.23 -1.43 19.75", "Mo 0.00 0.78 19.94", "Mo 2.23 3.00 20.19", "Mo 0.00 5.22 20.44", "Mo 2.23 7.44 20.63", "Mo 0.00 9.66 20.88", "Mo 2.23 11.88 21.13", "Mo 0.00 -1.59 21.32", "Mo 2.23 0.63 21.55", "Mo 0.00 2.85 21.80", "Mo 2.23 5.06 21.99", "Mo 0.00 7.29 22.21", "Mo 2.23 9.51 22.42", "Mo 0.00 11.72 22.67", "Mo 2.23 -1.75 22.89", "Mo 0.00 0.48 23.08", "Mo 2.23 2.70 23.33", "Mo 0.00 4.90 23.56", "Mo 2.23 7.12 23.73", "Mo 0.00 9.35 24.01", "Mo 2.23 11.55 24.30", "Mo 0.00 -1.91 24.45", "Mo 2.23 0.32 24.68", "Mo 0.00 2.55 24.95", "Mo 2.23 4.75 25.13", "Mo 0.00 6.95 25.31", "Mo 2.23 9.18 25.47", "Mo 0.00 11.35 25.85", "Mo 2.23 -2.08 25.98", "Mo 0.00 0.23 26.10", "Mo 2.23 2.35 26.51", "Mo 0.00 4.59 26.67", "Mo 2.23 6.95 26.78"]}, "run_times": ["search for the boundary's low forms, on the learned potential NEP89 (in LAMMPS) and the learned potential PET-MAD, 2 runs: 530 to 578 s each on 16 vCPUs (AMD EPYC, Intel Xeon).", "r²SCAN relaxation of the bulk, in our DFT code (1 atoms): 12 s on 16 vCPUs (AMD EPYC).", "r²SCAN relaxation of one form of the boundary, with single points of it and of the perfect crystal, in our DFT code, 3 runs (116 to 119 atoms): 721 to 1,651 s each on 16 vCPUs (AMD EPYC, Intel Xeon).", "r²SCAN relaxation of one form of the boundary, with single points of it and of the perfect crystal, in our DFT code (232 atoms): 1,296 s on 32 vCPUs (AMD EPYC).", "r²SCAN single points of the bicrystal and the perfect crystal, in our DFT code, 3 runs (116 to 119 atoms): 1,141 to 3,361 s each on 32 vCPUs (AMD EPYC, Intel Xeon).", "search for the weakest cut, on the learned potential PET-MAD (119 atoms): 73 s on 16 vCPUs (AMD EPYC).", "r²SCAN relaxation and single point of the cleaved cell, in our DFT code, 2 runs (119 atoms): 1,360 to 1,686 s each on 32 vCPUs (Intel Xeon).", "PBEsol relaxation of the bulk, in our DFT code (1 atoms): 13 s on 16 vCPUs (AMD EPYC).", "PBEsol single points of the bicrystal and the perfect crystal, in our DFT code, in which at least one calculation stopped for want of memory: 666 s on 16 vCPUs (AMD EPYC).", "PBEsol single points of the bicrystal and the perfect crystal, in our DFT code (119 atoms): 1,104 s on 32 vCPUs (AMD EPYC).", "PBEsol single point of the cleaved cell, in our DFT code (119 atoms): 772 s on 32 vCPUs (Intel Xeon).", "RPBE relaxation of the bulk, in our DFT code (1 atoms): 13 s on 16 vCPUs (AMD EPYC).", "RPBE single points of the bicrystal and the perfect crystal, in our DFT code, in which at least one calculation stopped for want of memory: 534 s on 16 vCPUs (Intel Xeon).", "RPBE single points of the bicrystal and the perfect crystal, in our DFT code (119 atoms): 1,727 s on 32 vCPUs (Intel Xeon).", "RPBE single point of the cleaved cell, in our DFT code (119 atoms): 431 s on 32 vCPUs (AMD EPYC)."]}